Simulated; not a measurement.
{"formula": "NaCeTe2", "space_group": "R-3m", "property": "relaxed structure and formation energy", "method": {"name": "r²SCAN+rVV10", "program": "dft", "known_error": "On compounds with a large volume per atom in our tests, it missed measured formation enthalpies by 0.06 eV per atom and volumes by 1.7% on average. Its competing phases and elements may have used any of our builds. Put on one zero, their energies agreed within 0.13 meV per atom in nine of ten, but about one magnetic run in fifty ended in another state."}, "notes": ["A learned potential took the relaxation's first steps, and DFT finished it. No distortion of lower symmetry was looked for, except any that an order of spins or orbitals brings, so the crystal may be unstable against one.", "The values with spin–orbit coupling rest on a further run, with no atom moved and the spins started along c. All the others leave it out.", "The hull is built from a list of measured and predicted phases of these elements, in the same method. Most of those were relaxed by a learned potential and then loosely by DFT, which in a few left the potential's cell as it was.", "The formation energy is relative to bcc Na, fcc Ce and trigonal Te.", "r²SCAN leaves the 4f electron of trivalent Ce at the Fermi level, which can make an insulator a metal. A partly filled 4f shell has several states in r²SCAN, and a calculation can end in one that is up to 0.1 eV per atom above the lowest.", "Its gap is called direct or indirect in the zone of the magnetic cell, which is twice as large as the crystal's primitive cell and folds its bands.", "r²SCAN+rVV10 can choose the wrong magnetic order, or give one to a crystal that really has none.", "The moment on Ce is the spin alone, without the orbital moment, which opposes the spin and is usually larger."], "caution": "Some of these results are doubtful; see the notes after them.", "values": {"formation_energy_eV_per_atom": -1.57, "energy_above_hull_meV_per_atom": 0, "cohesive_energy_eV_per_atom": 4.19, "band_gap_eV": 0.99, "gap_is_direct": true, "least_direct_gap_eV": 0.99, "density_g_per_cm3": 5.18, "volume_Å3_per_atom": 33.53, "magnetic_order": "antiferromagnetic", "kind_of_order_is_decided_in_this_method": false, "net_moment_μB_per_formula_unit": 0.0, "formation_energy_with_spin_orbit_eV_per_atom": -1.562, "band_gap_with_spin_orbit_eV": 0.91, "dimensions_of_bonding": 3, "is_polar": false, "nearest_neighbours_Å": {"Ce–Te": 3.2, "Na–Te": 3.25}, "neighbours": {"Na": "6 Te at 3.25 Å [NaTe₆ octahedron]", "Ce": "6 Te at 3.20 Å [CeTe₆ octahedron]", "Te": "3 Ce at 3.20 Å and 3 Na at 3.25 Å"}, "lowest_mixture_of_other_formulas": [{"formula": "NaCe5Te8", "space_group": "I-4", "share_of_atoms": 0.7, "formation_energy_eV_per_atom": -1.692, "structure_is_by_analogy": true}, {"formula": "Na2Te", "space_group": "Fm-3m", "share_of_atoms": 0.3, "formation_energy_eV_per_atom": -1.104, "structure_is_from": "the Materials Project"}], "energy_above_that_mixture_meV_per_atom": -54}, "structure": {"cell": {"a": 4.578, "c": 22.165}, "sites": [["Na", "3a", 0, 0, 0], ["Ce", "3b", 0, 0, 0.5], ["Te", "6c", 0, 0, 0.2478]], "relaxed_in": "r²SCAN+rVV10", "before_relaxation": {"source": "a calculated one from the Open Quantum Materials Database", "space_group": "R-3m", "cell": {"a": 4.592, "c": 22.645}, "sites": [["Na", "3a", 0, 0, 0], ["Ce", "3b", 0, 0, 0.5], ["Te", "6c", 0, 0, 0.2478]]}}, "notes_on_the_results": {"notes": ["Through its 6 Te, Na shares edges with 6 Na and 6 Ce, and corners with 6 Ce. Through its 6 Te, Ce shares edges with 6 Na and 6 Ce, and corners with 6 Na.", "Another structure of this formula, one built by analogy with a form of NaPrTe₂, in space group Fd-3m, lies 1 meV per atom above the crystal, which counts as a tie, and has nearly the same volume.", "The relaxed crystal is itself among the listed phases, one built by analogy with a form of NaSmTe₂.", "The magnetic order is undecided, since the states that were compared may fill their orbitals differently.", "Beside the open 4f shell of trivalent Ce, the gap in r²SCAN+rVV10 usually opens at the 4f levels, and one of this size was typically a third of HSE06's in our tests."]}, "run_times": {"relaxation_and_ground_state": ["The learned potential PET-MAD, first guess at the structure, which DFT may not use (4 atoms): 10 s on 4 vCPUs (Intel Xeon).", "r²SCAN+rVV10 single point, 7 runs (spin-polarised): from 19 s to 2.1 min (both of those: 4 atoms, 196 k-points, light settings) on 4 vCPUs, summing to 4.8 min.", "r²SCAN+rVV10 single point, 4 runs (8 atoms, spin-polarised): from 21 s to 41 s (both of those: 196 k-points, light settings) on 16 vCPUs (AMD EPYC), summing to 1.8 min.", "r²SCAN+rVV10 relaxation, 3 runs (spin-polarised): from 47 s (4 atoms, 338 k-points, 6 steps) to 72 s (4 atoms, 1,728 k-points, 4 steps) on 16 vCPUs (AMD EPYC), summing to 2.9 min.", "r²SCAN+rVV10 single point (4 atoms, 392 k-points, light settings): 6 s on 4 vCPUs (AMD EPYC).", "r²SCAN+rVV10 single point, 2 runs (8 atoms, 100 k-points, spin-polarised, light settings): 9 to 11 s each on 16 vCPUs (AMD EPYC).", "r²SCAN+rVV10 single point with band energies, 2 runs (8 atoms, 128 k-points, spin-polarised): 27 s (bands at 32 k-points) and 33 s (bands at 141 k-points) on 16 vCPUs.", "r²SCAN+rVV10 single point with band energies (8 atoms, 48 k-points, bands at 12 k-points, spin-polarised): 49 s on 4 vCPUs (Intel Xeon).", "r²SCAN+rVV10+SOC single point with band energies (8 atoms, 48 k-points, bands at 12 k-points): 97 s on 16 vCPUs (AMD EPYC).", "Together these used 2.4 vCPU-hours."]}}